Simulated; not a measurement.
{"formula": "BaHfGe2O7", "space_group": "C2", "property": "band gap", "method": {"name": "HSE06, without phonons or spin–orbit coupling, but for the values that name the coupling", "program": "dft"}, "notes": ["The change that spin–orbit coupling makes to the gap is from HSE06 made self-consistent with it.", "Coordinates of k are in the reciprocal axes of the conventional cell."], "values": {"band_gap_eV": 5.49, "gap_type": "indirect", "valence_top_at": "zone-boundary point k = (0, 1, 0.5)", "conduction_bottom_at": "Γ", "least_direct_gap_eV": 5.56, "least_direct_gap_at": "Γ", "band_gap_with_spin_orbit_eV": 5.49, "least_direct_gap_with_spin_orbit_eV": 5.56}, "structure": {"cell": {"a": 7.376, "b": 8.92, "c": 4.867, "beta": 99.07}, "sites": [["Ba", "2a", 0, 0, 0], ["Hf", "2a", 0, 0.5867, 0], ["Ge", "4c", 0.2142, 0.2646, 0.4328], ["O", "2b", 0, 0.1857, 0.5], ["O", "4c", 0.1346, 0.7647, 0.2578], ["O", "4c", 0.1658, 0.4292, 0.2378], ["O", "4c", 0.2045, 0.6263, 0.7727]], "relaxed_in": "r²SCAN", "starting_structure": "a calculated one from the Alexandria database"}, "ground_state": {"method": "r²SCAN", "program": "dft", "energy_above_hull_meV_per_atom": 49, "band_gap_eV": 4.36, "band_gap_with_spin_orbit_eV": 4.35, "magnetic_order": "none"}, "notes_on_the_results": {"on_the_method": {"known_error": "In our tests on crystals other than halides to which it gave 4 to 6 eV, HSE06 missed 14 measured band gaps by 0.4 eV on average, nearly always too narrow, and 28 edges of absorption by as much, either way."}}, "run_times": {"this_property": ["HSE06 single point with band energies, 2 runs (11 atoms): 15 s (24 k-points, bands at 1 k-point) and 26 s (36 k-points, bands at 4 k-points) on 16 vCPUs (AMD EPYC).", "HSE06+SOC single point with band energies (11 atoms, 24 k-points, bands at 1 k-point): 2.1 min on 16 vCPUs (AMD EPYC).", "Together these used 44 vCPU-minutes."]}}